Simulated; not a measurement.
{"material": "amorphous Nb₀.₈Hf₀.₂O₁.₇₅N₀.₄₄ on GaN", "family": "amorphous insulators on GaN and silicon carbide", "design": {"channel": "GaN", "host": "Nb", "guest": "Hf", "share": 0.2, "nitrogen": 0.2}, "what": "one periodic stack of amorphous Nb₀.₈Hf₀.₂O₁.₇₅N₀.₄₄ and GaN(0001), with two interfaces", "formula": "Ga120Hf7Nb27H18N137O65", "method": "Quenched from the melt with the learned potential PET-MAD, and partly relaxed in r²SCAN with the channel's inner planes held. The barriers use this stack's line-up, HSE06 edges for the channel, and dielectric-dependent PBE0 edges for the vibrating glass. The channel is two mirrored halves, whose backs are capped with hydrogen and face each other across a gap.", "check_against_measurements": {"summary": "Barriers for holes were compared with 18 photoemission values from three groups, mostly of simple oxides on GaN. A change of insulator within one group's values was 0.63 eV off, against 1.03 eV for predicting no change, but among the metal oxides alone it was hardly better than predicting no change. Barriers for electrons failed the same check (1.6 eV off, no better than no change), and oxynitrides, the interface's own dipole and the other properties are unchecked.", "properties": {"barrier for holes": {"bar": "missed, with an error in a change of 0.63 eV, where 0.5 was allowed and predicting no change gives 1.03", "least_change_taken_as_resolved": "0.65 eV"}}, "failed": {"barrier for electrons": "an error in a change of 1.63 eV, against a bar of 0.50 and 1.60 for predicting no change"}}, "known_limit": "Against 12 measured cases on GaN and SiC, ten of this method's conduction edges were within about 0.8 eV, as often high as low. MgO's was about 3 eV too low, and that of an oxide of Al and Ti 1.5 eV too high. So a change in the barrier for electrons between insulators was no better than predicting none.", "caveats": ["By our own rule, a cell is partly crystallised if its cations' strongest Bragg peak is over half a perfect crystal's. Glassy ones have 0.15 to 0.4 of it, and some lie between.", "The hybrid's gaps of these glasses can miss those of real films by about 2 eV either way. Silica's is 9.9 eV against a measured 8.9 (Afanas'ev and Stesmans, 2000), and MgO's barriers on GaN are 2.3 eV for holes and 0.1 for electrons, against a measured 1.2 and 2.8 (Supardan and colleagues, 2019)."], "quench_ps": 13.8, "partly_crystallised": false, "strongest_bragg_peak_of_the_cations": 0.362, "barriers_ev": {"electrons": 0.63, "holes": 0.004}, "r2scan_gap_at_one_k_point_ev": 1.94, "largest_force_left_ev_angstrom": 0.226, "structure_from_learned_potential": {"lattice_angstrom": [[9.567, 5.524, 0.0], [-9.567, 5.524, 0.0], [0.0, 0.0, 48.741]], "sites_fractional": [["Ga", 0.0028, 0.5035, 0.569], ["Ga", 0.1665, 0.8329, 0.5743], ["Ga", 0.0038, 0.0035, 0.5744], ["Ga", 0.1701, 0.3365, 0.5759], ["Ga", 0.3359, 0.6686, 0.5741], ["Ga", 0.3369, 0.1711, 0.5774], ["Ga", 0.5026, 0.5036, 0.5756], ["Ga", 0.6676, 0.8371, 0.5745], ["Ga", 0.5057, 0.0075, 0.578], ["Ga", 0.6672, 0.3327, 0.5772], ["Ga", 0.8326, 0.673, 0.5751], ["Ga", 0.8351, 0.1686, 0.5761], ["N", 0.17, 0.6681, 0.5609], ["N", 0.3355, 0.003, 0.5642], ["N", 0.1709, 0.1702, 0.5624], ["N", 0.3361, 0.5013, 0.562], ["N", 0.5002, 0.839, 0.563], ["N", 0.5032, 0.336, 0.5633], ["N", 0.6658, 0.6686, 0.5616], ["N", 0.8367, 0.0032, 0.5626], ["N", 0.6697, 0.171, 0.5621], ["N", 0.8336, 0.503, 0.5639], ["N", 0.0002, 0.8358, 0.5614], ["N", 0.0033, 0.336, 0.5623], ["Ga", 0.1685, 0.668, 0.521], ["Ga", 0.3346, 0.0013, 0.5232], ["Ga", 0.168, 0.1671, 0.5225], ["Ga", 0.3339, 0.4997, 0.5222], ["Ga", 0.5002, 0.835, 0.5226], ["Ga", 0.5001, 0.3334, 0.5229], ["Ga", 0.6659, 0.6666, 0.522], ["Ga", 0.8339, 0.0004, 0.5223], ["Ga", 0.6666, 0.167, 0.5227], ["Ga", 0.8311, 0.4999, 0.5221], ["Ga", 0.9998, 0.8338, 0.5219], ["Ga", 0.0004, 0.3317, 0.5218], ["N", 0.0, 0.5, 0.5092], ["N", 0.1667, 0.8333, 0.5092], ["N", 0.0, 0.0, 0.5092], ["N", 0.1667, 0.3333, 0.5092], ["N", 0.3333, 0.6667, 0.5092], ["N", 0.3333, 0.1667, 0.5092], ["N", 0.5, 0.5, 0.5092], ["N", 0.6667, 0.8333, 0.5092], ["N", 0.5, 0.0, 0.5092], ["N", 0.6667, 0.3333, 0.5092], ["N", 0.8333, 0.6667, 0.5092], ["N", 0.8333, 0.1667, 0.5092], ["Ga", 0.0, 0.5, 0.4691], ["Ga", 0.1667, 0.8333, 0.4691], ["Ga", 0.0, 0.0, 0.4691], ["Ga", 0.1667, 0.3333, 0.4691], ["Ga", 0.3333, 0.6667, 0.4691], ["Ga", 0.3333, 0.1667, 0.4691], ["Ga", 0.5, 0.5, 0.4691], ["Ga", 0.6667, 0.8333, 0.4691], ["Ga", 0.5, 0.0, 0.4691], ["Ga", 0.6667, 0.3333, 0.4691], ["Ga", 0.8333, 0.6667, 0.4691], ["Ga", 0.8333, 0.1667, 0.4691], ["N", 0.1667, 0.6667, 0.4559], ["N", 0.3333, 1.0, 0.4559], ["N", 0.1667, 0.1667, 0.4559], ["N", 0.3333, 0.5, 0.4559], ["N", 0.5, 0.8333, 0.4559], ["N", 0.5, 0.3333, 0.4559], ["N", 0.6667, 0.6667, 0.4559], ["N", 0.8333, 1.0, 0.4559], ["N", 0.6667, 0.1667, 0.4559], ["N", 0.8333, 0.5, 0.4559], ["N", 0.0, 0.8333, 0.4559], ["N", 1.0, 0.3333, 0.4559], ["Ga", 0.1667, 0.6667, 0.4158], ["Ga", 0.3333, 1.0, 0.4158], ["Ga", 0.1667, 0.1667, 0.4158], ["Ga", 0.3333, 0.5, 0.4158], ["Ga", 0.5, 0.8333, 0.4158], ["Ga", 0.5, 0.3333, 0.4158], ["Ga", 0.6667, 0.6667, 0.4158], ["Ga", 0.8333, 1.0, 0.4158], ["Ga", 0.6667, 0.1667, 0.4158], ["Ga", 0.8333, 0.5, 0.4158], ["Ga", 0.0, 0.8333, 0.4158], ["Ga", 1.0, 0.3333, 0.4158], ["N", 0.0, 0.5, 0.4027], ["N", 0.1667, 0.8333, 0.4027], ["N", 0.0, 0.0, 0.4027], ["N", 0.1667, 0.3333, 0.4027], ["N", 0.3333, 0.6667, 0.4027], ["N", 0.3333, 0.1667, 0.4027], ["N", 0.5, 0.5, 0.4027], ["N", 0.6667, 0.8333, 0.4027], ["N", 0.5, 0.0, 0.4027], ["N", 0.6667, 0.3333, 0.4027], ["N", 0.8333, 0.6667, 0.4027], ["N", 0.8333, 0.1667, 0.4027], ["Ga", 0.0, 0.5, 0.3625], ["Ga", 0.1667, 0.8333, 0.3625], ["Ga", 0.0, 0.0, 0.3625], ["Ga", 0.1667, 0.3333, 0.3625], ["Ga", 0.3333, 0.6667, 0.3625], ["Ga", 0.3333, 0.1667, 0.3625], ["Ga", 0.5, 0.5, 0.3625], ["Ga", 0.6667, 0.8333, 0.3625], ["Ga", 0.5, 0.0, 0.3625], ["Ga", 0.6667, 0.3333, 0.3625], ["Ga", 0.8333, 0.6667, 0.3625], ["Ga", 0.8333, 0.1667, 0.3625], ["N", 0.1667, 0.6667, 0.3494], ["N", 0.3333, 1.0, 0.3494], ["N", 0.1667, 0.1667, 0.3494], ["N", 0.3333, 0.5, 0.3494], ["N", 0.5, 0.8333, 0.3494], ["N", 0.5, 0.3333, 0.3494], ["N", 0.6667, 0.6667, 0.3494], ["N", 0.8333, 1.0, 0.3494], ["N", 0.6667, 0.1667, 0.3494], ["N", 0.8333, 0.5, 0.3494], ["N", 0.0, 0.8333, 0.3494], ["N", 1.0, 0.3333, 0.3494], ["H", 0.3333, 1.0, 0.3284], ["H", 0.1667, 0.1667, 0.3284], ["H", 0.3333, 0.5, 0.3284], ["H", 0.5, 0.8333, 0.3284], ["H", 0.6667, 0.6667, 0.3284], ["H", 0.6667, 0.1667, 0.3284], ["H", 0.8333, 0.5, 0.3284], ["H", 0.0, 0.8333, 0.3284], ["H", 1.0, 0.3333, 0.3284], ["Ga", 0.0036, 0.5018, 0.0], ["Ga", 0.1678, 0.8361, 0.0011], ["Ga", 0.9999, 0.0012, 0.0011], ["Ga", 0.1668, 0.3337, 0.0025], ["Ga", 0.3351, 0.6663, 0.9973], ["Ga", 0.334, 0.1655, 0.0006], ["Ga", 0.5023, 0.5013, 0.9982], ["Ga", 0.6672, 0.8332, 0.0006], ["Ga", 0.503, 0.9998, 0.9992], ["Ga", 0.6661, 0.332, 0.9987], ["Ga", 0.8367, 0.6673, 0.0011], ["Ga", 0.8335, 0.168, 0.0015], ["N", 0.1714, 0.6694, 0.0124], ["N", 0.3369, 0.0005, 0.0136], ["N", 0.1683, 0.1667, 0.0138], ["N", 0.3371, 0.5021, 0.0121], ["N", 0.4989, 0.831, 0.0121], ["N", 0.5001, 0.3352, 0.0124], ["N", 0.6666, 0.6651, 0.0131], ["N", 0.8322, 0.9999, 0.0139], ["N", 0.6673, 0.1683, 0.0133], ["N", 0.8348, 0.4983, 0.0126], ["N", 0.0001, 0.8343, 0.0142], ["N", 0.0004, 0.3358, 0.0142], ["Ga", 0.1679, 0.6671, 0.0528], ["Ga", 0.3343, 0.0002, 0.0533], ["Ga", 0.1671, 0.1663, 0.0536], ["Ga", 0.335, 0.5014, 0.0528], ["Ga", 0.4993, 0.8328, 0.0527], ["Ga", 0.5003, 0.334, 0.0528], ["Ga", 0.6662, 0.666, 0.0531], ["Ga", 0.8331, 0.9998, 0.0536], ["Ga", 0.6664, 0.1671, 0.0531], ["Ga", 0.8335, 0.4993, 0.0529], ["Ga", 0.0, 0.8333, 0.0537], ["Ga", 0.9997, 0.3338, 0.0538], ["N", 0.0, 0.5, 0.0664], ["N", 0.1667, 0.8333, 0.0664], ["N", 0.0, 0.0, 0.0664], ["N", 0.1667, 0.3333, 0.0664], ["N", 0.3333, 0.6667, 0.0664], ["N", 0.3333, 0.1667, 0.0664], ["N", 0.5, 0.5, 0.0664], ["N", 0.6667, 0.8333, 0.0664], ["N", 0.5, 0.0, 0.0664], ["N", 0.6667, 0.3333, 0.0664], ["N", 0.8333, 0.6667, 0.0664], ["N", 0.8333, 0.1667, 0.0664], ["Ga", 0.0, 0.5, 0.1066], ["Ga", 0.1667, 0.8333, 0.1066], ["Ga", 0.0, 0.0, 0.1066], ["Ga", 0.1667, 0.3333, 0.1066], ["Ga", 0.3333, 0.6667, 0.1066], ["Ga", 0.3333, 0.1667, 0.1066], ["Ga", 0.5, 0.5, 0.1066], ["Ga", 0.6667, 0.8333, 0.1066], ["Ga", 0.5, 0.0, 0.1066], ["Ga", 0.6667, 0.3333, 0.1066], ["Ga", 0.8333, 0.6667, 0.1066], ["Ga", 0.8333, 0.1667, 0.1066], ["N", 0.1667, 0.6667, 0.1197], ["N", 0.3333, 1.0, 0.1197], ["N", 0.1667, 0.1667, 0.1197], ["N", 0.3333, 0.5, 0.1197], ["N", 0.5, 0.8333, 0.1197], ["N", 0.5, 0.3333, 0.1197], ["N", 0.6667, 0.6667, 0.1197], ["N", 0.8333, 1.0, 0.1197], ["N", 0.6667, 0.1667, 0.1197], ["N", 0.8333, 0.5, 0.1197], ["N", 0.0, 0.8333, 0.1197], ["N", 1.0, 0.3333, 0.1197], ["Ga", 0.1667, 0.6667, 0.1599], ["Ga", 0.3333, 1.0, 0.1599], ["Ga", 0.1667, 0.1667, 0.1599], ["Ga", 0.3333, 0.5, 0.1599], ["Ga", 0.5, 0.8333, 0.1599], ["Ga", 0.5, 0.3333, 0.1599], ["Ga", 0.6667, 0.6667, 0.1599], ["Ga", 0.8333, 1.0, 0.1599], ["Ga", 0.6667, 0.1667, 0.1599], ["Ga", 0.8333, 0.5, 0.1599], ["Ga", 0.0, 0.8333, 0.1599], ["Ga", 1.0, 0.3333, 0.1599], ["N", 0.0, 0.5, 0.173], ["N", 0.1667, 0.8333, 0.173], ["N", 0.0, 0.0, 0.173], ["N", 0.1667, 0.3333, 0.173], ["N", 0.3333, 0.6667, 0.173], ["N", 0.3333, 0.1667, 0.173], ["N", 0.5, 0.5, 0.173], ["N", 0.6667, 0.8333, 0.173], ["N", 0.5, 0.0, 0.173], ["N", 0.6667, 0.3333, 0.173], ["N", 0.8333, 0.6667, 0.173], ["N", 0.8333, 0.1667, 0.173], ["Ga", 0.0, 0.5, 0.2131], ["Ga", 0.1667, 0.8333, 0.2131], ["Ga", 0.0, 0.0, 0.2131], ["Ga", 0.1667, 0.3333, 0.2131], ["Ga", 0.3333, 0.6667, 0.2131], ["Ga", 0.3333, 0.1667, 0.2131], ["Ga", 0.5, 0.5, 0.2131], ["Ga", 0.6667, 0.8333, 0.2131], ["Ga", 0.5, 0.0, 0.2131], ["Ga", 0.6667, 0.3333, 0.2131], ["Ga", 0.8333, 0.6667, 0.2131], ["Ga", 0.8333, 0.1667, 0.2131], ["N", 0.1667, 0.6667, 0.2263], ["N", 0.3333, 1.0, 0.2263], ["N", 0.1667, 0.1667, 0.2263], ["N", 0.3333, 0.5, 0.2263], ["N", 0.5, 0.8333, 0.2263], ["N", 0.5, 0.3333, 0.2263], ["N", 0.6667, 0.6667, 0.2263], ["N", 0.8333, 1.0, 0.2263], ["N", 0.6667, 0.1667, 0.2263], ["N", 0.8333, 0.5, 0.2263], ["N", 0.0, 0.8333, 0.2263], ["N", 1.0, 0.3333, 0.2263], ["H", 0.3333, 1.0, 0.2472], ["H", 0.1667, 0.1667, 0.2472], ["H", 0.3333, 0.5, 0.2472], ["H", 0.5, 0.8333, 0.2472], ["H", 0.6667, 0.6667, 0.2472], ["H", 0.6667, 0.1667, 0.2472], ["H", 0.8333, 0.5, 0.2472], ["H", 0.0, 0.8333, 0.2472], ["H", 1.0, 0.3333, 0.2472], ["O", 0.6884, 0.971, 0.8222], ["Nb", 0.9869, 0.4774, 0.6835], ["Nb", 0.6603, 0.999, 0.9104], ["O", 0.9942, 0.002, 0.8298], ["Nb", 0.1683, 0.1787, 0.6346], ["O", 0.5433, 0.2729, 0.7466], ["O", 0.6897, 0.0082, 0.8747], ["O", 0.3302, 0.348, 0.6568], ["O", 0.6259, 0.4368, 0.8549], ["O", 0.0237, 0.3655, 0.7044], ["O", 0.9945, 0.6929, 0.6644], ["Nb", 0.6979, 0.1756, 0.6354], ["O", 0.736, 0.2511, 0.8606], ["O", 0.4296, 0.9162, 0.8718], ["Nb", 0.8132, 0.642, 0.6852], ["Hf", 0.5827, 0.0579, 0.8421], ["Nb", 0.2681, 0.8628, 0.89], ["N", 0.4131, 0.3851, 0.7077], ["O", 0.8266, 0.8121, 0.6603], ["Nb", 0.7957, 0.8836, 0.8293], ["O", 0.8225, 0.3109, 0.7624], ["O", 0.4727, 0.287, 0.908], ["O", 0.1506, 0.6803, 0.7024], ["O", 0.8307, 0.0161, 0.9211], ["N", 0.7473, 0.4875, 0.9031], ["Nb", 0.665, 0.7009, 0.6377], ["N", 0.2989, 0.0725, 0.711], ["O", 0.9982, 0.8665, 0.9185], ["O", 0.6035, 0.0011, 0.7675], ["O", 0.4501, 0.4579, 0.82], ["N", 0.7418, 0.7688, 0.8596], ["O", 0.3208, 0.7744, 0.7576], ["O", 0.6127, 0.1193, 0.7197], ["Nb", 0.6415, 0.31, 0.8824], ["O", 0.1427, 0.3283, 0.965], ["N", 0.0661, 0.1578, 0.6691], ["O", 0.1555, 0.8641, 0.9643], ["O", 0.4153, 0.9135, 0.8165], ["O", 0.1215, 0.7793, 0.6094], ["O", 0.7985, 0.9987, 0.7076], ["Nb", 0.491, 0.148, 0.9422], ["O", 0.6445, 0.4501, 0.7949], ["O", 0.293, 0.5314, 0.7184], ["Nb", 0.6116, 0.9761, 0.7012], ["Nb", 0.326, 0.7219, 0.7207], ["N", 0.3141, 0.9986, 0.9168], ["N", 0.4769, 0.5431, 0.8901], ["O", 0.2332, 0.2302, 0.8653], ["Nb", 0.9802, 0.0341, 0.7001], ["O", 0.1722, 0.9061, 0.8632], ["N", 0.6405, 0.337, 0.9597], ["O", 0.3345, 0.6425, 0.9583], ["Nb", 0.4911, 0.6347, 0.9285], ["O", 0.6755, 0.8207, 0.9625], ["O", 0.0031, 0.873, 0.7039], ["Nb", 0.1539, 0.9898, 0.9394], ["N", 0.1784, 0.3311, 0.6148], ["N", 0.6769, 0.5377, 0.6599], ["O", 0.5365, 0.0473, 0.6147], ["O", 0.1873, 0.6751, 0.9092], ["Nb", 0.6639, 0.603, 0.8807], ["O", 0.039, 0.5261, 0.9622], ["Hf", 0.0117, 0.822, 0.6333], ["Nb", 0.6953, 0.5098, 0.9409], ["N", 0.8281, 0.1801, 0.6138], ["N", 0.8321, 0.6703, 0.9617], ["O", 0.6592, 0.8207, 0.612], ["O", 0.3457, 0.1991, 0.616], ["O", 0.4917, 0.6472, 0.6561], ["N", 0.5992, 0.1951, 0.8067], ["O", 0.477, 0.1731, 0.8557], ["Nb", 0.4634, 0.2315, 0.71], ["O", 0.0394, 0.0117, 0.6129], ["O", 0.2958, 0.4744, 0.922], ["O", 0.8546, 0.5109, 0.7026], ["N", 0.5204, 0.7709, 0.7157], ["O", 0.5166, 0.8128, 0.9165], ["O", 0.6556, 0.3276, 0.6159], ["Nb", 0.5154, 0.2951, 0.8215], ["O", 0.6265, 0.1588, 0.9106], ["O", 0.5101, 0.5123, 0.6145], ["O", 0.0281, 0.3485, 0.9193], ["O", 0.3885, 0.8892, 0.6968], ["Hf", 0.1884, 0.0715, 0.8426], ["N", 0.6903, 0.6864, 0.9186], ["Nb", 0.1578, 0.5328, 0.935], ["O", 0.655, 0.034, 0.6653], ["Hf", 0.1918, 0.8894, 0.69], ["O", 0.8215, 0.6974, 0.6124], ["O", 0.5026, 0.5392, 0.7585], ["O", 0.1886, 0.4918, 0.6647], ["Hf", 0.2028, 0.3417, 0.6953], ["O", 0.8563, 0.1755, 0.964], ["Nb", 0.3146, 0.5137, 0.6371], ["Nb", 0.6473, 0.2023, 0.7659], ["O", 0.7507, 0.748, 0.8019], ["O", 0.5298, 0.2394, 0.6716], ["Nb", 0.8372, 0.8337, 0.9441], ["O", 0.3132, 0.6334, 0.6113], ["N", 0.996, 0.0078, 0.962], ["O", 0.1592, 0.1703, 0.9219], ["O", 0.0993, 0.1776, 0.7224], ["Hf", 0.3187, 0.3229, 0.8996], ["Nb", 0.4632, 0.8508, 0.7862], ["Nb", 0.5745, 0.5729, 0.7952], ["O", 0.6972, 0.6531, 0.7137], ["Hf", 0.5196, 0.3499, 0.641], ["O", 0.5211, 0.5177, 0.9579], ["Nb", 0.5046, 0.5752, 0.7217], ["Nb", 0.0031, 0.195, 0.9424], ["N", 0.5209, 0.0256, 0.9609], ["O", 0.1751, 0.974, 0.6555], ["O", 0.3247, 0.1683, 0.8129], ["O", 0.4924, 0.7084, 0.7953], ["O", 0.3327, 0.1507, 0.9622], ["O", 0.8626, 0.3569, 0.6587]]}, "structure_after_r2scan": {"lattice_angstrom": [[9.567, 5.524, 0.0], [-9.567, 5.524, 0.0], [0.0, 0.0, 48.741]], "sites_fractional": [["Ga", 0.0025, 0.5026, 0.5701], ["Ga", 0.1651, 0.8301, 0.5746], ["Ga", 0.0027, 0.0008, 0.5747], ["Ga", 0.169, 0.3339, 0.5763], ["Ga", 0.3348, 0.6658, 0.5747], ["Ga", 0.3352, 0.1684, 0.5775], ["Ga", 0.5012, 0.5009, 0.5758], ["Ga", 0.6664, 0.8341, 0.575], ["Ga", 0.5039, 0.0046, 0.5781], ["Ga", 0.6658, 0.3299, 0.5774], ["Ga", 0.8313, 0.6705, 0.5753], ["Ga", 0.8338, 0.1664, 0.5767], ["N", 0.17, 0.6662, 0.561], ["N", 0.3339, 0.0006, 0.5641], ["N", 0.1696, 0.1679, 0.5624], ["N", 0.335, 0.499, 0.5621], ["N", 0.4993, 0.8363, 0.5632], ["N", 0.5021, 0.3337, 0.5633], ["N", 0.6645, 0.6662, 0.5616], ["N", 0.8354, 0.0006, 0.5628], ["N", 0.6686, 0.1688, 0.5622], ["N", 0.8326, 0.5007, 0.5639], ["N", 0.9991, 0.8335, 0.5615], ["N", 0.002, 0.3344, 0.5627], ["Ga", 0.1684, 0.6678, 0.5213], ["Ga", 0.3344, 0.0011, 0.5234], ["Ga", 0.1677, 0.1669, 0.5226], ["Ga", 0.3338, 0.4995, 0.5224], ["Ga", 0.5001, 0.8347, 0.5229], ["Ga", 0.5, 0.3332, 0.5231], ["Ga", 0.6658, 0.6664, 0.5222], ["Ga", 0.8337, 0.0, 0.5226], ["Ga", 0.6665, 0.1667, 0.5228], ["Ga", 0.8312, 0.4997, 0.5224], ["Ga", 0.9997, 0.8337, 0.5221], ["Ga", 0.0003, 0.3317, 0.5221], ["N", 0.0, 0.5, 0.5092], ["N", 0.1667, 0.8333, 0.5092], ["N", 0.0, 0.0, 0.5092], ["N", 0.1667, 0.3333, 0.5092], ["N", 0.3333, 0.6667, 0.5092], ["N", 0.3333, 0.1667, 0.5092], ["N", 0.5, 0.5, 0.5092], ["N", 0.6667, 0.8333, 0.5092], ["N", 0.5, 0.0, 0.5092], ["N", 0.6667, 0.3333, 0.5092], ["N", 0.8333, 0.6667, 0.5092], ["N", 0.8333, 0.1667, 0.5092], ["Ga", 0.0, 0.5, 0.4691], ["Ga", 0.1667, 0.8333, 0.4691], ["Ga", 0.0, 0.0, 0.4691], ["Ga", 0.1667, 0.3333, 0.4691], ["Ga", 0.3333, 0.6667, 0.4691], ["Ga", 0.3333, 0.1667, 0.4691], ["Ga", 0.5, 0.5, 0.4691], ["Ga", 0.6667, 0.8333, 0.4691], ["Ga", 0.5, 0.0, 0.4691], ["Ga", 0.6667, 0.3333, 0.4691], ["Ga", 0.8333, 0.6667, 0.4691], ["Ga", 0.8333, 0.1667, 0.4691], ["N", 0.1667, 0.6667, 0.4559], ["N", 0.3333, 1.0, 0.4559], ["N", 0.1667, 0.1667, 0.4559], ["N", 0.3333, 0.5, 0.4559], ["N", 0.5, 0.8333, 0.4559], ["N", 0.5, 0.3333, 0.4559], ["N", 0.6667, 0.6667, 0.4559], ["N", 0.8333, 1.0, 0.4559], ["N", 0.6667, 0.1667, 0.4559], ["N", 0.8333, 0.5, 0.4559], ["N", 0.0, 0.8333, 0.4559], ["N", 1.0, 0.3333, 0.4559], ["Ga", 0.1667, 0.6667, 0.4158], ["Ga", 0.3333, 1.0, 0.4158], ["Ga", 0.1667, 0.1667, 0.4158], ["Ga", 0.3333, 0.5, 0.4158], ["Ga", 0.5, 0.8333, 0.4158], ["Ga", 0.5, 0.3333, 0.4158], ["Ga", 0.6667, 0.6667, 0.4158], ["Ga", 0.8333, 1.0, 0.4158], ["Ga", 0.6667, 0.1667, 0.4158], ["Ga", 0.8333, 0.5, 0.4158], ["Ga", 0.0, 0.8333, 0.4158], ["Ga", 1.0, 0.3333, 0.4158], ["N", 0.0, 0.5, 0.4027], ["N", 0.1667, 0.8333, 0.4027], ["N", 0.0, 0.0, 0.4027], ["N", 0.1667, 0.3333, 0.4027], ["N", 0.3333, 0.6667, 0.4027], ["N", 0.3333, 0.1667, 0.4027], ["N", 0.5, 0.5, 0.4027], ["N", 0.6667, 0.8333, 0.4027], ["N", 0.5, 0.0, 0.4027], ["N", 0.6667, 0.3333, 0.4027], ["N", 0.8333, 0.6667, 0.4027], ["N", 0.8333, 0.1667, 0.4027], ["Ga", 0.0, 0.5, 0.3625], ["Ga", 0.1667, 0.8333, 0.3625], ["Ga", 0.0, 0.0, 0.3625], ["Ga", 0.1667, 0.3333, 0.3625], ["Ga", 0.3333, 0.6667, 0.3625], ["Ga", 0.3333, 0.1667, 0.3625], ["Ga", 0.5, 0.5, 0.3625], ["Ga", 0.6667, 0.8333, 0.3625], ["Ga", 0.5, 0.0, 0.3625], ["Ga", 0.6667, 0.3333, 0.3625], ["Ga", 0.8333, 0.6667, 0.3625], ["Ga", 0.8333, 0.1667, 0.3625], ["N", 0.1667, 0.6667, 0.3494], ["N", 0.3333, 1.0, 0.3494], ["N", 0.1667, 0.1667, 0.3494], ["N", 0.3333, 0.5, 0.3494], ["N", 0.5, 0.8333, 0.3494], ["N", 0.5, 0.3333, 0.3494], ["N", 0.6667, 0.6667, 0.3494], ["N", 0.8333, 1.0, 0.3494], ["N", 0.6667, 0.1667, 0.3494], ["N", 0.8333, 0.5, 0.3494], ["N", 0.0, 0.8333, 0.3494], ["N", 1.0, 0.3333, 0.3494], ["H", 0.3333, 1.0, 0.3284], ["H", 0.1667, 0.1667, 0.3284], ["H", 0.3333, 0.5, 0.3284], ["H", 0.5, 0.8333, 0.3284], ["H", 0.6667, 0.6667, 0.3284], ["H", 0.6667, 0.1667, 0.3284], ["H", 0.8333, 0.5, 0.3284], ["H", 0.0, 0.8333, 0.3284], ["H", 1.0, 0.3333, 0.3284], ["Ga", 0.0033, 0.5017, 1.0], ["Ga", 0.1658, 0.8362, 0.0011], ["Ga", 0.997, 1.0, 0.0005], ["Ga", 0.1646, 0.3322, 0.0017], ["Ga", 0.3343, 0.666, 0.9971], ["Ga", 0.3326, 0.1642, 0.0], ["Ga", 0.5009, 0.5, 0.9981], ["Ga", 0.6662, 0.8319, 0.0005], ["Ga", 0.5001, 0.9983, 0.0005], ["Ga", 0.6647, 0.3305, 0.9986], ["Ga", 0.8344, 0.6655, 0.0008], ["Ga", 0.8325, 0.1674, 0.0019], ["N", 0.1711, 0.67, 0.0123], ["N", 0.334, 0.0001, 0.014], ["N", 0.1667, 0.1656, 0.0133], ["N", 0.3352, 0.5007, 0.0118], ["N", 0.4982, 0.8294, 0.0124], ["N", 0.4987, 0.334, 0.0123], ["N", 0.6651, 0.6635, 0.0132], ["N", 0.8304, 0.999, 0.014], ["N", 0.6663, 0.1677, 0.0136], ["N", 0.8339, 0.4974, 0.0125], ["N", 0.9973, 0.8331, 0.0141], ["N", 1.0, 0.3358, 0.0142], ["Ga", 0.168, 0.6673, 0.0527], ["Ga", 0.3336, 0.0003, 0.0534], ["Ga", 0.1669, 0.1662, 0.0533], ["Ga", 0.3346, 0.5009, 0.0525], ["Ga", 0.4993, 0.8325, 0.0528], ["Ga", 0.4999, 0.3338, 0.0526], ["Ga", 0.6662, 0.6659, 0.0531], ["Ga", 0.8329, 0.9996, 0.0536], ["Ga", 0.6665, 0.1673, 0.0533], ["Ga", 0.8333, 0.4992, 0.0528], ["Ga", 0.9995, 0.8334, 0.0536], ["Ga", 0.9998, 0.3339, 0.0537], ["N", 0.0, 0.5, 0.0664], ["N", 0.1667, 0.8333, 0.0664], ["N", 0.0, 0.0, 0.0664], ["N", 0.1667, 0.3333, 0.0664], ["N", 0.3333, 0.6667, 0.0664], ["N", 0.3333, 0.1667, 0.0664], ["N", 0.5, 0.5, 0.0664], ["N", 0.6667, 0.8333, 0.0664], ["N", 0.5, 0.0, 0.0664], ["N", 0.6667, 0.3333, 0.0664], ["N", 0.8333, 0.6667, 0.0664], ["N", 0.8333, 0.1667, 0.0664], ["Ga", 0.0, 0.5, 0.1066], ["Ga", 0.1667, 0.8333, 0.1066], ["Ga", 0.0, 0.0, 0.1066], ["Ga", 0.1667, 0.3333, 0.1066], ["Ga", 0.3333, 0.6667, 0.1066], ["Ga", 0.3333, 0.1667, 0.1066], ["Ga", 0.5, 0.5, 0.1066], ["Ga", 0.6667, 0.8333, 0.1066], ["Ga", 0.5, 0.0, 0.1066], ["Ga", 0.6667, 0.3333, 0.1066], ["Ga", 0.8333, 0.6667, 0.1066], ["Ga", 0.8333, 0.1667, 0.1066], ["N", 0.1667, 0.6667, 0.1197], ["N", 0.3333, 1.0, 0.1197], ["N", 0.1667, 0.1667, 0.1197], ["N", 0.3333, 0.5, 0.1197], ["N", 0.5, 0.8333, 0.1197], ["N", 0.5, 0.3333, 0.1197], ["N", 0.6667, 0.6667, 0.1197], ["N", 0.8333, 1.0, 0.1197], ["N", 0.6667, 0.1667, 0.1197], ["N", 0.8333, 0.5, 0.1197], ["N", 0.0, 0.8333, 0.1197], ["N", 1.0, 0.3333, 0.1197], ["Ga", 0.1667, 0.6667, 0.1599], ["Ga", 0.3333, 1.0, 0.1599], ["Ga", 0.1667, 0.1667, 0.1599], ["Ga", 0.3333, 0.5, 0.1599], ["Ga", 0.5, 0.8333, 0.1599], ["Ga", 0.5, 0.3333, 0.1599], ["Ga", 0.6667, 0.6667, 0.1599], ["Ga", 0.8333, 1.0, 0.1599], ["Ga", 0.6667, 0.1667, 0.1599], ["Ga", 0.8333, 0.5, 0.1599], ["Ga", 0.0, 0.8333, 0.1599], ["Ga", 1.0, 0.3333, 0.1599], ["N", 0.0, 0.5, 0.173], ["N", 0.1667, 0.8333, 0.173], ["N", 0.0, 0.0, 0.173], ["N", 0.1667, 0.3333, 0.173], ["N", 0.3333, 0.6667, 0.173], ["N", 0.3333, 0.1667, 0.173], ["N", 0.5, 0.5, 0.173], ["N", 0.6667, 0.8333, 0.173], ["N", 0.5, 0.0, 0.173], ["N", 0.6667, 0.3333, 0.173], ["N", 0.8333, 0.6667, 0.173], ["N", 0.8333, 0.1667, 0.173], ["Ga", 0.0, 0.5, 0.2131], ["Ga", 0.1667, 0.8333, 0.2131], ["Ga", 0.0, 0.0, 0.2131], ["Ga", 0.1667, 0.3333, 0.2131], ["Ga", 0.3333, 0.6667, 0.2131], ["Ga", 0.3333, 0.1667, 0.2131], ["Ga", 0.5, 0.5, 0.2131], ["Ga", 0.6667, 0.8333, 0.2131], ["Ga", 0.5, 0.0, 0.2131], ["Ga", 0.6667, 0.3333, 0.2131], ["Ga", 0.8333, 0.6667, 0.2131], ["Ga", 0.8333, 0.1667, 0.2131], ["N", 0.1667, 0.6667, 0.2263], ["N", 0.3333, 1.0, 0.2263], ["N", 0.1667, 0.1667, 0.2263], ["N", 0.3333, 0.5, 0.2263], ["N", 0.5, 0.8333, 0.2263], ["N", 0.5, 0.3333, 0.2263], ["N", 0.6667, 0.6667, 0.2263], ["N", 0.8333, 1.0, 0.2263], ["N", 0.6667, 0.1667, 0.2263], ["N", 0.8333, 0.5, 0.2263], ["N", 0.0, 0.8333, 0.2263], ["N", 1.0, 0.3333, 0.2263], ["H", 0.3333, 1.0, 0.2472], ["H", 0.1667, 0.1667, 0.2472], ["H", 0.3333, 0.5, 0.2472], ["H", 0.5, 0.8333, 0.2472], ["H", 0.6667, 0.6667, 0.2472], ["H", 0.6667, 0.1667, 0.2472], ["H", 0.8333, 0.5, 0.2472], ["H", 0.0, 0.8333, 0.2472], ["H", 1.0, 0.3333, 0.2472], ["O", 0.6504, 0.9526, 0.816], ["Nb", 0.9836, 0.4697, 0.6837], ["Nb", 0.6568, 0.9912, 0.9013], ["O", 0.9737, 0.0007, 0.833], ["Nb", 0.1646, 0.1727, 0.635], ["O", 0.5362, 0.2721, 0.7473], ["O", 0.7109, 0.9974, 0.8657], ["O", 0.3255, 0.3402, 0.6569], ["O", 0.6173, 0.4301, 0.8552], ["O", 0.02, 0.3584, 0.7044], ["O", 0.9901, 0.6838, 0.664], ["Nb", 0.694, 0.1679, 0.6356], ["O", 0.7281, 0.2417, 0.8605], ["O", 0.4522, 0.9292, 0.8748], ["Nb", 0.8106, 0.6343, 0.6853], ["Hf", 0.5706, 0.0543, 0.8387], ["Nb", 0.274, 0.8646, 0.8894], ["N", 0.4089, 0.3784, 0.708], ["O", 0.8233, 0.8061, 0.6601], ["Nb", 0.7755, 0.889, 0.8321], ["O", 0.8109, 0.2954, 0.7621], ["O", 0.4704, 0.2845, 0.9082], ["O", 0.1443, 0.6714, 0.7027], ["O", 0.8204, 0.0237, 0.9186], ["N", 0.7434, 0.4792, 0.903], ["Nb", 0.6611, 0.6931, 0.6379], ["N", 0.2956, 0.0661, 0.7113], ["O", 0.994, 0.8672, 0.9181], ["O", 0.5832, 0.9907, 0.7653], ["O", 0.4354, 0.4437, 0.8185], ["N", 0.7255, 0.7561, 0.8596], ["O", 0.3152, 0.7629, 0.7583], ["O", 0.599, 0.1185, 0.7184], ["Nb", 0.6353, 0.3025, 0.8819], ["O", 0.1365, 0.3229, 0.9645], ["N", 0.0601, 0.1485, 0.6689], ["O", 0.1496, 0.8667, 0.9646], ["O", 0.3949, 0.9046, 0.817], ["O", 0.1156, 0.7713, 0.6093], ["O", 0.7918, 0.9961, 0.7076], ["Nb", 0.4882, 0.1409, 0.9419], ["O", 0.647, 0.4581, 0.7979], ["O", 0.2903, 0.5242, 0.7184], ["Nb", 0.6022, 0.971, 0.7016], ["Nb", 0.3192, 0.7127, 0.7215], ["N", 0.3075, 0.9942, 0.9164], ["N", 0.4715, 0.537, 0.8916], ["O", 0.2309, 0.2254, 0.8663], ["Nb", 0.9707, 0.0251, 0.7], ["O", 0.1784, 0.907, 0.8628], ["N", 0.6396, 0.3314, 0.9595], ["O", 0.3368, 0.6439, 0.9583], ["Nb", 0.4883, 0.633, 0.9294], ["O", 0.6736, 0.8146, 0.9627], ["O", 0.9967, 0.8652, 0.7037], ["Nb", 0.149, 0.9907, 0.9393], ["N", 0.1732, 0.3249, 0.615], ["N", 0.6739, 0.5319, 0.6593], ["O", 0.5322, 0.0422, 0.6146], ["O", 0.1905, 0.6781, 0.9088], ["Nb", 0.6561, 0.5945, 0.8808], ["O", 0.0413, 0.5276, 0.9625], ["Hf", 0.0081, 0.8162, 0.6336], ["Nb", 0.6914, 0.5018, 0.9403], ["N", 0.8249, 0.1724, 0.6143], ["N", 0.8292, 0.664, 0.9613], ["O", 0.6542, 0.813, 0.6122], ["O", 0.3423, 0.1931, 0.6158], ["O", 0.4875, 0.6378, 0.6565], ["N", 0.5855, 0.193, 0.8057], ["O", 0.4713, 0.1707, 0.8552], ["Nb", 0.4614, 0.2236, 0.7103], ["O", 0.0365, 0.0059, 0.6128], ["O", 0.2916, 0.4741, 0.9228], ["O", 0.8485, 0.5028, 0.7025], ["N", 0.5151, 0.7662, 0.7159], ["O", 0.5268, 0.8111, 0.9149], ["O", 0.6528, 0.3217, 0.6158], ["Nb", 0.5024, 0.2936, 0.8218], ["O", 0.6178, 0.1424, 0.9097], ["O", 0.5042, 0.5055, 0.6144], ["O", 0.0247, 0.3512, 0.919], ["O", 0.3813, 0.8798, 0.6973], ["Hf", 0.1728, 0.0657, 0.8429], ["N", 0.6908, 0.6843, 0.9183], ["Nb", 0.1553, 0.5326, 0.9344], ["O", 0.6446, 0.025, 0.6656], ["Hf", 0.1874, 0.8827, 0.6905], ["O", 0.8183, 0.6918, 0.6123], ["O", 0.5134, 0.5441, 0.7582], ["O", 0.1837, 0.4844, 0.6644], ["Hf", 0.2009, 0.333, 0.6961], ["O", 0.8533, 0.1749, 0.9645], ["Nb", 0.3109, 0.5064, 0.6374], ["Nb", 0.6344, 0.1915, 0.765], ["O", 0.735, 0.7565, 0.8042], ["O", 0.5244, 0.2334, 0.6713], ["Nb", 0.8321, 0.8245, 0.9434], ["O", 0.3106, 0.6276, 0.6117], ["N", 0.9886, 0.0067, 0.9615], ["O", 0.1539, 0.1692, 0.9223], ["O", 0.0929, 0.1674, 0.7221], ["Hf", 0.3154, 0.3205, 0.9003], ["Nb", 0.4568, 0.844, 0.7879], ["Nb", 0.5692, 0.5729, 0.7959], ["O", 0.6945, 0.651, 0.7126], ["Hf", 0.5165, 0.3436, 0.641], ["O", 0.5195, 0.5143, 0.9581], ["Nb", 0.5026, 0.5706, 0.7213], ["Nb", 0.9942, 0.1919, 0.9417], ["N", 0.5041, 0.0202, 0.9628], ["O", 0.1709, 0.9669, 0.6558], ["O", 0.3093, 0.16, 0.8138], ["O", 0.469, 0.6907, 0.7966], ["O", 0.3304, 0.151, 0.9616], ["O", 0.8571, 0.3497, 0.6588]]}, "definitions": "The barrier for holes is the channel's valence edge less the insulator's, and that for electrons is the insulator's conduction edge less the channel's. By our own rule, the glass's valence edge passes over one filled level for every 20 anions, which in oxides usually puts it 0.2 to 0.7 eV under the highest, and with nitrogen can put it further. Its conduction edge passes over up to as many empty levels that are spread over fewer than ten atoms.", "run_times": ["r²SCAN and HSE06 on the channel's crystal (4 atoms): 11 s on 16 vCPUs (Intel Xeon).", "melt, quench and vibrations of the glass with PET-MAD, 6 runs (99 atoms): 1,753 to 5,155 s each on 4 vCPUs (AMD EPYC).", "r²SCAN relaxation of the glass in the DFT code, 6 runs (99 atoms): 224 to 761 s each on 16 vCPUs (AMD EPYC).", "levels of the glass in the DFT code, once with HSE06 and twice with dielectric-dependent PBE0, 6 runs (99 atoms): 267 to 643 s each on 16 vCPUs (AMD EPYC, Intel Xeon).", "melt and quench of the insulator on the channel with PET-MAD, 10 runs (284 atoms): 908 to 1,603 s each on 16 vCPUs (AMD EPYC).", "r²SCAN relaxation of the stack in the DFT code, 10 runs (374 atoms): 528 to 2,348 s each on 16 vCPUs (Intel Xeon)."]}